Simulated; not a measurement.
{"formula": "Ti8SnBi2", "space_group": "C2/m", "property": "altermagnetism and spin splitting", "method": {"name": "r²SCAN", "program": "dft", "known_error": "Its classing of a given order agreed with a second analysis for all 137 antiferromagnets in our tests, so it is as sure as the calculated order and structure."}, "notes": ["The values leave out spin–orbit coupling.", "The remaining notes are on the crystal's structure and ground state.", "r²SCAN can give a metal moments that are too large, or that the real one lacks, and can choose the wrong order."], "values": {"is_altermagnet": false, "largest_spin_moment_within_a_sphere_μB": 1.09}, "structure": {"cell": {"a": 14.146, "b": 4.665, "c": 7.182, "beta": 118.45}, "sites": [["Ti", "4i", 0.0858, 0, 0.445], ["Ti", "4i", 0.1761, 0, 0.8944], ["Ti", "4i", 0.3555, 0, 0.8127], ["Ti", "4i", 0.4685, 0, 0.252], ["Sn", "2a", 0, 0, 0], ["Bi", "4i", 0.2938, 0, 0.3538]], "relaxed_in": "r²SCAN", "starting_structure": "a calculated one from the Alexandria database"}, "ground_state": {"method": "r²SCAN", "program": "dft", "energy_above_hull_meV_per_atom": 47, "magnetic_order": "antiferromagnetic"}, "notes_on_the_results": {"notes": ["In the calculated order, spins are parallel out to 2.85 Å, and opposed in all of the Ti2–Ti3 pairs at 2.86 Å and in all of the Ti1–Ti1 pairs at 2.89 Å. That leaves out the Ti atoms with smaller moments. An element's sites are numbered as they come in the structure. The real crystal's pattern can be another.", "It isn't an altermagnet, since a translation takes one spin's atoms to the other's, which makes the two spins' bands the same at every k-point. None of the orders that were searched is one."]}}